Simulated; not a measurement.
{"formula": "Mn3Nb6O11", "space_group": "P-3m1", "property": "surface energy and band edges", "of": {"face": "(0 0 0 1)", "termination": "half a plane of Mn, with Mn at 0.53 Å and 3 O at 1.41 Å beneath it as cut"}, "method": {"name": "r²SCAN+U (U = 1.7 eV on Mn) on a slab, with HSE06 for the band edges that are marked so", "program": "dft"}, "notes": ["The cut leaves half of one plane on each side, and a face that ends in a whole plane can have very different values.", "The cut breaks 15.6 Mn–O (2.04 to 2.17 Å) bonds per nm², for the two new faces together.", "With a U, the d or f electrons at a face may have several states, and no other was sought.", "The slab is bare and stoichiometric. A learned potential (PET-OMat) chose its cut and starting positions, from which r²SCAN+U relaxed it, with its middle held.", "The remaining notes are on the crystal's structure and ground state.", "In our tests on oxides of divalent Mn or Ni, the gap in r²SCAN with a U was mostly too narrow, by up to 1.8 eV.", "r²SCAN+U can choose the wrong magnetic order, or give one to a crystal that really has none."], "caution": "Some of these results are doubtful; see the notes after them.", "structure": {"cell": {"a": 6.086, "c": 7.646}, "sites": [["Mn", "1a", 0, 0, 0], ["Mn", "2d", "1/3", "2/3", 0.0697], ["Nb", "6i", 0.1543, 0.8457, 0.6486], ["O", "2d", "1/3", "2/3", 0.8029], ["O", "3f", 0.5, 0, 0.5], ["O", "6i", 0.1566, 0.8434, 0.1841]], "relaxed_in": "r²SCAN+U (U = 1.7 eV on Mn)", "starting_structure": "a calculated one from the Materials Project", "slab": {"atoms": 160, "thickness_A": 30.6, "surface_cell": {"a": 6.09, "b": 10.54, "gamma": 90.0}}}, "values": {"surface_energy_J_per_m2": null, "ionisation_energy_eV": null, "electron_affinity_eV": null}, "ground_state": {"method": "r²SCAN+U", "program": "dft", "energy_above_hull_meV_per_atom": 0, "magnetic_order": "antiferromagnetic", "kind_of_order_is_decided_in_this_method": false}, "notes_on_the_results": {"notes": ["The slab, or the cell that it's set against, may not have kept the crystal's state of spins and orbitals, since the slab has under a quarter of that cell's gap. So its figures are unreliable, and none is given as a value.", "The remaining notes are on the crystal's structure and ground state.", "The lowest calculated mixture of competing phases rests on the fitted energy of Mn, with which that metal's compounds are usually off by 0.1 eV for each of its atoms, and seldom by over 0.3. Alloys and other metal-rich compounds of Mn are left out in r²SCAN+U, and one of them might lower the mixture.", "The magnetic order is undecided, since the lowest states are too close to rank with confidence.", "The gap depends on the order: in r²SCAN+U and on the same k-points, another state, with a net moment of 5.0 μB per formula unit, has a gap that is 0.11 eV narrower."], "on_the_method": {"known_error": "None applies, since it gives no value."}}, "run_times": {"this_property": ["The learned potential PET-OMat, first guess at the structure, which DFT may not use (40 atoms): 11 s on 4 vCPUs (AMD EPYC).", "The learned potential PET-OMat, screening and relaxations of candidate slabs, 5 runs: from 10 s (at most 96 atoms) to 18 min (at most 200 atoms, 10 faces) on 16 vCPUs (AMD EPYC), summing to 30 min.", "r²SCAN+U single point, 16 runs (spin-polarised): from 14 s (40 atoms, 75 k-points) to 18 min (120 atoms, 27 k-points, cell with vacuum) on 16 vCPUs (AMD EPYC), summing to 77 min.", "r²SCAN+U single point, 3 runs (200 atoms, spin-polarised, cell with vacuum): from 17 min (10 k-points) to 24 min (27 k-points) on 32 vCPUs (AMD EPYC), summing to 63 min.", "r²SCAN+U single point, 5 runs (spin-polarised): from 44 s (40 atoms, 405 k-points) to 8.7 min (80 atoms, 270 k-points) on 16 vCPUs, summing to 19 min.", "r²SCAN+U single point, 2 runs (40 atoms, spin-polarised): 2.3 min (70 k-points) and 9.0 min (81 k-points, cell with vacuum) on 4 vCPUs (Intel Xeon).", "r²SCAN+U relaxation in a fixed cell, 2 runs (spin-polarised, cell with vacuum, 6 steps): 65 s (40 atoms, 16 k-points) and 1.8 min (80 atoms, 12 k-points) on 16 vCPUs.", "r²SCAN+U relaxation in a fixed cell, 2 runs (spin-polarised, cell with vacuum): 7 s (40 atoms, 36 k-points, 7 steps) and 10 s (80 atoms, 24 k-points, 5 steps) on one H100 GPU.", "r²SCAN+U relaxation in a fixed cell, 6 runs (spin-polarised, cell with vacuum): from 2.7 min (80 atoms, 36 k-points, 6 steps) to 12 min (120 atoms, 8 k-points, 8 steps) on 16 vCPUs (AMD EPYC), summing to 45 min.", "r²SCAN+U relaxation in a fixed cell (200 atoms, 12 k-points, spin-polarised, cell with vacuum, 7 steps): 18 min on 32 vCPUs (AMD EPYC).", "r²SCAN+U single point with band energies, 4 runs (spin-polarised): from 13 s (40 atoms, 36 k-points, bands at 1 k-point) to 6.9 min (120 atoms, 10 k-points, bands at 14 k-points, cell with vacuum) on 16 vCPUs (AMD EPYC), summing to 12 min.", "HSE06 single point with band energies (40 atoms, 36 k-points, bands at 1 k-point, spin-polarised): 84 s on 32 vCPUs (AMD EPYC).", "HSE06 single point, 2 runs (spin-polarised, cell with vacuum): 5.2 min (40 atoms, 16 k-points) and 16 min (80 atoms, 6 k-points) on 16 vCPUs (AMD EPYC).", "HSE06 single point, 2 runs (8 k-points, spin-polarised, cell with vacuum): 8.9 min (80 atoms) and 39 min (120 atoms) on 32 vCPUs.", "Together these used 126 vCPU-hours and 17 s of an H100.", "These runs were for 6 cuts of its faces together."]}}